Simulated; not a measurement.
{"formula": "NaLi2ScBr6", "space_group": "C2", "property": "Bader charges", "method": {"name": "r²SCAN+rVV10, with Bader's analysis of the density", "program": "our DFT code", "known_error": "In our tests on over 100 crystals, our DFT code's and VASP's mean charges of an element differed by 0.01 e in the median, and by about 0.3 e at most, in perchlorates, where our DFT code's match a calculation with all the electrons."}, "notes": ["A Bader charge is not an oxidation state: in a salt it's usually smaller, and in an alloy it also counts how the atoms share the space.", "Our own script averages the atoms' charges, and gives any maximum of the density on a bond between two like atoms of a non-metal or metalloid to those atoms.", "The remaining notes are on the crystal's structure and ground state.", "The gap of a halide in r²SCAN+rVV10 is typically 25 to 35% too narrow, by our tests."], "values": {"mean_charges_e": {"Na": 0.88, "Li": 0.91, "Sc": 1.93, "Br": -0.77}, "mean_basin_volumes_Å3": {"Na": 9.3, "Li": 3.8, "Sc": 10.3, "Br": 38.6}}, "structure": {"cell": {"a": 6.712, "b": 11.621, "c": 7.089, "beta": 108.9}, "sites": [["Na", "2a", 0, 0, 0], ["Li", "2b", 0, 0.5032, 0.5], ["Li", "2b", 0, 0.8389, 0.5], ["Sc", "2b", 0, 0.1702, 0.5], ["Br", "4c", 0.2406, 0.0086, 0.7274], ["Br", "4c", 0.2392, 0.3325, 0.7249], ["Br", "4c", 0.2485, 0.1707, 0.2755]], "relaxed_in": "r²SCAN+rVV10", "starting_structure": "a calculated one, made by putting other elements into a structure from the Materials Project or the Crystallography Open Database and relaxing it with the learned potential PET-OMat"}, "ground_state": {"method": "r²SCAN+rVV10", "program": "our DFT code", "energy_above_hull_meV_per_atom": 4, "magnetic_order": "none"}, "run_times": {"this_property": ["Our DFT code, r²SCAN+rVV10 single point with Bader charges (10 atoms, 160 k-points): 13 s on 16 vCPUs (Intel Xeon)."]}}